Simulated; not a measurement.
{"property": "migration barrier of a dopant or an impurity", "host": "TaC", "host_structure": "rock-salt", "guest": "Ag", "defect": "Ag on a site of Ta, paired with a vacancy of Ta", "definition": "The highest point of the lowest path that was found on which the guest can travel without end in at least one direction, counted from the defect's lowest form (a form is a relaxed local minimum). As for diffusion in equilibrium, the path needn't pass through that form, though a guest that starts there has to get out of it first. Only paths on which the vacancy stays within 4.5 Å of the guest's site count, so the path has any way that the vacancy needs round the guest as well as their exchange. At most one host atom may be on a site of another element, and it has to stay near the guest. It leaves out the energy to form the vacancy.", "method": "Plane-wave PAW DFT in our DFT code, on the host's r²SCAN lattice, with the supercell fixed and all atoms free. Forms were relaxed from many starts and joined by climbing-image elastic bands, in r²SCAN at 420 eV, in 128 sites with 2×2×2 k-points. In all it took 48 relaxations and 63 bands in r²SCAN. r²SCAN's barrier is from single points on the deciding structures, at 520 eV with 4×4×4 k-points. It has no spin polarisation. There is no zero-point, thermal, spin–orbit or added dispersion term.", "known_errors": "r²SCAN missed 10 measured activation energies of solutes in Cu and Al by 0.23 eV on average (at worst 0.56 too low). No other host was checked. The search can miss a lower form or path. A second one, with other random starts and twice the effort, moved 3 of 97 barriers by over 0.1 eV. VASP, on the same structures, came within 0.02 eV of 18 r²SCAN barriers of closed-shell defects in hosts with a gap, on average, and 0.11 at worst.", "doubts": ["Some of these results are doubtful; see the notes after them."], "migration_barrier_eV": {"r2SCAN": 4.59}, "r2SCAN_barrier_is_for_travel": "in all three dimensions", "highest_hop_in_which_the_guest_moves": {"top_over_the_lowest_form_eV": {"r2SCAN": 0.68}, "top_over_its_own_lower_end_in_r2SCAN_as_relaxed_eV": 0.48}, "directions": {"about": "These are r²SCAN's as relaxed, and those by extent count from form A. Directions and planes are in the conventional cell, and stand for their equivalents, which together may span more dimensions than one path does. All but the lowest had a lighter search, and so are upper bounds.", "r2SCAN_barriers_by_extent_of_travel_eV": {"in all three dimensions": 4.49}}, "path": {"about": "Structures and energies here are r²SCAN's as relaxed, before the final single points, and energies count from form A. A letter stands for all of a form's copies by symmetry, and a hop may be taken either way. Up to five of the lowest forms are listed, with those on the path. Other atoms than those named may lie well off their sites.", "forms": {"A": {"r2SCAN_energy_eV": 0.0, "is": "Ag on a site of Ta, with a site of Ta empty 4.5 Å from its own. Nearest to the guest are 6 C at 2.24 to 2.47 Å."}, "B": {"r2SCAN_energy_eV": 0.17, "is": "Ag 0.5 Å from a site of Ta, with a site of Ta empty 3.2 Å from its own. Nearest to the guest are 2 C at 2.14 Å and 2 C at 2.36 to 2.37 Å."}, "C": {"r2SCAN_energy_eV": 0.94, "is": "Ag 0.8 Å from a site of Ta, with a site of Ta empty 4.5 Å from its own. Nearest to the guest are 4 C at 2.39 to 2.48 Å and 4 Ta at 2.77 to 2.80 Å."}, "D": {"r2SCAN_energy_eV": 1.01, "is": "Ag 0.9 Å from a site of Ta, with a site of Ta empty 3.2 Å from its own. Nearest to the guest are 3 C at 2.28 to 2.47 Å, 2 C at 2.71 to 2.73 Å and 2 Ta at 2.75 Å."}, "E": {"r2SCAN_energy_eV": 1.28, "is": "Ag 0.9 Å from a site of Ta, with a site of C empty 2.2 Å from its own, and a host atom on another element's site. Nearest to the guest are 5 C at 2.23 to 2.55 Å and 3 Ta at 2.74 to 2.79 Å."}}, "hops": [{"hop": 1, "between": ["B", "B"], "largest_moves": "Ta by 3.0 Å and Ag by 0.5 Å", "r2SCAN_energies_along_it_eV": [0.17, 0.47, 1.22, 3.03, 4.32, 4.49, 4.28, 2.61, 1.19, 0.3, 0.2], "is_the_highest": true}, {"hop": 2, "between": ["B", "B"], "largest_moves": "Ag by 2.2 Å", "r2SCAN_energies_along_it_eV": [0.17, 0.29, 0.55, 0.65, 0.54, 0.29, 0.21]}], "a_sequence_of_hops_that_repeats": [1, 2], "at_the_highest_saddle": "Nearest to the guest are 3 C at 2.11 to 2.24 Å, 2 C at 2.47 to 2.53 Å and 1 Ta at 2.62 Å.", "r2SCAN_top_of_the_lowest_path_found_that_passes_through_A_as_relaxed_eV": 4.51}, "r2SCAN_as_relaxed_by_sites_in_the_supercell_eV": {"128": 4.49}, "structures": {"about": "The cells are the host's r²SCAN ones. The atoms are those within 4.5 Å of the guest, in Å from it, as r²SCAN relaxed them. The saddle needn't lie beside the lowest form.", "space_group": "Fm-3m (225)", "conventional_cell_ang": [[4.462, 0.0, 0.0], [0.0, 4.462, 0.0], [0.0, 0.0, 4.462]], "supercell_ang": [[0.0, 8.924, 8.924], [8.924, 0.0, 8.924], [8.924, 8.924, 0.0]], "lowest_form": ["Ag 0.00 0.00 0.00", "C 0.00 0.00 2.24", "C 0.00 2.35 -0.17", "C -2.35 0.00 -0.17", "C 2.35 0.00 -0.17", "C 0.00 -2.35 -0.17", "C 0.00 0.00 -2.47", "Ta 0.00 2.15 2.13", "Ta -2.15 -0.01 2.13", "Ta 0.00 -2.15 2.13", "Ta 2.15 0.00 2.13", "Ta -2.22 2.21 -0.16", "Ta -2.21 -2.22 -0.16", "Ta 2.22 2.22 -0.16", "Ta 2.21 -2.22 -0.16", "Ta 0.01 2.19 -2.37", "Ta 2.19 0.00 -2.37", "Ta -2.20 -0.01 -2.37", "Ta 0.00 -2.21 -2.37", "C -2.23 2.22 2.07", "C 2.23 2.22 2.07", "C -2.23 -2.23 2.07", "C 2.23 -2.23 2.07", "C 2.23 2.23 -2.38", "C -2.23 2.23 -2.38", "C -2.23 -2.23 -2.38", "C 2.23 -2.24 -2.38"], "highest_saddle": ["Ag 0.00 0.00 0.00", "C 0.24 -2.08 -0.18", "C -2.16 0.37 -0.18", "C 0.23 0.37 2.19", "C 0.36 0.44 -2.41", "C 2.48 0.40 -0.29", "Ta 1.29 1.97 -1.15", "C -0.01 2.81 0.06", "Ta -2.06 -1.94 -0.18", "Ta 0.23 -1.92 2.10", "Ta -2.01 0.34 2.07", "Ta 0.24 -1.90 -2.41", "Ta -1.96 0.43 -2.37", "Ta 2.47 -1.88 -0.18", "Ta 2.42 0.43 2.01", "Ta -2.05 2.59 -0.21", "Ta 0.26 2.58 2.10", "C -2.00 -1.89 2.05", "C -1.99 -1.87 -2.39", "Ta 2.62 0.18 -2.57", "C 2.44 -1.87 2.04", "C -2.03 2.58 2.08", "C 2.47 -1.93 -2.42", "C -2.05 2.58 -2.40", "C 2.45 2.58 2.09", "Ta 0.25 -4.18 -0.19", "Ta -4.31 0.36 -0.17", "Ta 0.22 0.36 4.36", "C 2.60 2.58 -2.55"]}, "notes_on_the_results": {"doubts": ["The lowest form has the vacancy as far from the guest as the definition allows, so they may repel, and be kept together only by the definition. r²SCAN's barrier counts from a separation of 4.5 Å, and leaves out any work to bring the vacancy there."]}, "warnings_in_any_run_including_those_set_aside": {"cutoff_below_recommended": "The cutoff of 420 eV is below the recommended 500 eV.", "neb_end_point": "The first end point is at least 0.936 eV higher than another geometry on the same side of the energy maximum, so the barrier from this end point is underestimated.", "barrier_in_doubt": "The path is highest at an end point, so it has no barrier, to the accuracy of force_tolerance."}, "run_times": ["a stretch of the search, which is many r²SCAN relaxations and elastic bands, in our DFT code, 9 runs (127 atoms): 2,418 to 7,542 s each on 16 vCPUs (AMD EPYC).", "r²SCAN single point, at the higher cutoff and on the finer mesh, in our DFT code, 5 runs (127 atoms): 330 to 523 s each on 16 vCPUs (AMD EPYC)."]}